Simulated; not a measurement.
{"material": "amorphous Al₁O₀.₆N₀.₆ on monolayer MoS₂", "family": "amorphous insulators on monolayer channels", "design": {"channel": "MoS2", "host": "Al", "guest": "Al", "share": 0.1, "nitrogen": 0.5}, "what": "one periodic stack of amorphous Al₁O₀.₆N₀.₆ and monolayer MoS₂, with two interfaces", "formula": "Al69Mo12H8N43O43S24", "method": "A stack is periodic, with one perfect trigonal prismatic sheet of 12 formula units between the two faces of a film of the insulator. The film was melted and quenched alone by the learned potential PET-MAD, with every mass set to 25 u, and four hydrogens on each face, which extra anions balance (two H₂O in an oxide). Restraints kept it within 21 Å, the anions apart, and each hydrogen on an anion near its face. That potential, with D3's dispersion, laid the sheet on the film and set the stack's height. Then r²SCAN+rVV10 relaxed its atoms for up to about eight steps at Γ, and r²SCAN at one other k-point lined up the sheet and the film's middle by the potentials at their atoms. The insulator's edges are medians over 6 cells of the glass alone, which PET-MAD quenched and r²SCAN relaxed. They are from PBE0 with 1/ε∞ of exact exchange, in one snapshot of PET-MAD's zero-point and 300 K vibrations. The sheet is cut from the 2H crystal, as r²SCAN+rVV10 relaxes that. Its edges are the free sheet's in HSE06, each moved as spin–orbit coupling moves r²SCAN's. The code is our DFT code, but for the crystal, the spin–orbit shifts and the glass's ε∞, which are VASP's.", "check_against_measurements": {"summary": "This method failed its check, against 20 barriers for holes by photoemission on MoS₂ and WS₂ of one or more layers. A change of insulator was 1.31 eV off (root mean square), where 0.5 was allowed and predicting no change gives 1.28. The values were 1.0 eV off, and the worst, one each of TiO₂ and ZnO, 2.5 eV. Three changes of channel on silica were 0.95 eV off, against 0.57. Six conduction edges by internal photoemission were from 0.4 eV too low to 1.4 eV too high. These figures are from before hydrogen was tethered to the anions in the melt. The channel's gap, which the barrier for electrons subtracts, is unchecked, as are the density, the permittivity and the bonds.", "properties": {}}, "caveats": ["The barriers rest on the dipoles of the film's faces, which the potential and the assumed amount of hydrogen set, and the standard errors leave that out. The potential feels no long-range field, and nothing keeps a film unpolarised. So a stack's barriers are for the film's middle, between faces whose own can differ by 2 eV. An insulator that is grown on a sheet may meet it quite differently, and its screening of the sheet's gap isn't included.", "A stack has a gap if r²SCAN gives it over 0.3 eV at its one k-point. The others are averaged in, and the mean is unsound if they are the majority.", "By our own rule, a cell is partly crystallised if its cations' strongest Bragg peak is over half a perfect crystal's. Glassy ones have 0.15 to 0.4 of it, and some lie between.", "The hybrid's gaps of these glasses can miss those of real films by about 2 eV either way. Silica's is 9.9 eV against a measured 8.9 (Afanas'ev and Stesmans, 2000).", "The quick quench leaves defects in some films, such as molecules of water, or silicon with under four anions."], "against_photoemission": "This very pair wasn't compared. In the check's Al₂O₃ on monolayer MoS₂, the insulator's conduction edge over the channel's valence edge is 0.31 eV above one group's measured value, and the barrier for holes is 0.61 eV below one group's measured value. In the check's Al₂O₃ on multilayer MoS₂, the barrier for holes is within 0.1 eV of the median of 2 series of measurements (whose values span 0.0 eV). Nitrogen moves the valence edge, and this design may miss by another amount.", "this_stack": {"electron_barrier_ev": 0.817, "hole_barrier_ev": 1.789, "r2scan_gap_at_one_k_point_ev": 1.885}, "mean_of_all_stacks": {"electron_barrier_ev": 1.846, "hole_barrier_ev": 0.762, "percent_with_a_gap": 87.5}, "partly_crystallised": false, "strongest_bragg_peak_of_the_cations": 0.194, "closest_pair_across_without_hydrogen": {"atoms": "S–O", "angstrom": 2.77}, "hydrogens_on_no_anion": 0, "oxygens_with_two_or_more_hydrogens": 0, "quench_ps": 14.7, "structure_from_learned_potential": {"lattice_angstrom": [[11.0, 0.0, 0.0], [-5.5, 9.526, 0.0], [0.0, 0.0, 27.338]], "sites_fractional": [["Mo", 0.1555, 0.6541, 0.0525], ["S", 0.8244, 0.3216, 0.996], ["S", 0.8249, 0.3215, 0.1098], ["Mo", 0.3212, 0.9861, 0.0532], ["S", 0.9884, 0.6543, 0.9963], ["S", 0.99, 0.655, 0.11], ["Mo", 0.1558, 0.155, 0.0532], ["S", 0.8229, 0.8206, 0.9967], ["S", 0.8234, 0.822, 0.1101], ["Mo", 0.322, 0.4882, 0.0527], ["S", 0.9905, 0.1548, 0.9959], ["S", 0.9896, 0.1552, 0.11], ["Mo", 0.4899, 0.8214, 0.0527], ["S", 0.1556, 0.4879, 0.9957], ["S", 0.156, 0.4887, 0.1095], ["Mo", 0.4893, 0.3218, 0.0531], ["S", 0.1553, 0.9885, 0.9964], ["S", 0.1559, 0.9884, 0.1102], ["Mo", 0.6558, 0.6554, 0.0535], ["S", 0.3225, 0.321, 0.9962], ["S", 0.3233, 0.3227, 0.1099], ["Mo", 0.8242, 0.9884, 0.0529], ["S", 0.4896, 0.6542, 0.9959], ["S", 0.4877, 0.6554, 0.1095], ["Mo", 0.658, 0.1548, 0.0528], ["S", 0.3237, 0.8208, 0.9963], ["S", 0.322, 0.82, 0.1097], ["Mo", 0.8239, 0.4877, 0.0531], ["S", 0.4885, 0.1534, 0.9969], ["S", 0.4894, 0.1539, 0.1091], ["Mo", 0.9895, 0.8212, 0.0532], ["S", 0.6566, 0.49, 0.9969], ["S", 0.657, 0.488, 0.1095], ["Mo", 0.9905, 0.3212, 0.0527], ["S", 0.6581, 0.9887, 0.9958], ["S", 0.6573, 0.9884, 0.1096], ["Al", 0.0192, 0.549, 0.2963], ["O", 0.113, 0.4467, 0.7715], ["Al", 0.3612, 0.4817, 0.8415], ["Al", 0.4521, 0.363, 0.5035], ["Al", 0.0628, 0.0563, 0.7341], ["O", 0.4808, 0.5409, 0.7903], ["Al", 0.0596, 0.8542, 0.3465], ["O", 0.6318, 0.4977, 0.3859], ["N", 0.0518, 0.1809, 0.6944], ["N", 0.3401, 0.1845, 0.5335], ["Al", 0.8321, 0.9279, 0.8142], ["N", 0.2583, 0.5584, 0.8635], ["O", 0.4279, 0.5063, 0.5261], ["N", 0.0206, 0.0597, 0.4738], ["N", 0.9414, 0.2563, 0.6011], ["O", 0.3872, 0.4855, 0.3439], ["N", 0.6955, 0.9753, 0.3342], ["N", 0.6605, 0.7488, 0.3937], ["N", 0.1337, 0.2212, 0.3562], ["Al", 0.3293, 0.5937, 0.3062], ["Al", 0.0123, 0.6618, 0.4083], ["O", 0.9032, 0.7014, 0.613], ["Al", 0.5935, 0.6902, 0.7531], ["O", 0.4193, 0.1314, 0.6455], ["Al", 0.625, 0.0986, 0.3277], ["Al", 0.785, 0.0652, 0.2704], ["O", 0.3486, 0.622, 0.4498], ["Al", 0.7685, 0.8566, 0.3399], ["Al", 0.2473, 0.943, 0.5186], ["O", 0.6191, 0.3273, 0.738], ["Al", 0.5877, 0.8417, 0.6547], ["O", 0.2764, 0.8155, 0.4838], ["N", 0.9817, 0.3893, 0.3271], ["Al", 0.055, 0.1441, 0.8522], ["N", 0.1651, 0.8131, 0.8947], ["O", 0.6422, 0.3288, 0.9145], ["Al", 0.2862, 0.1778, 0.8131], ["O", 0.0153, 0.7834, 0.8122], ["Al", 0.958, 0.4359, 0.4832], ["O", 0.666, 0.3172, 0.1949], ["O", 0.6784, 0.211, 0.8302], ["O", 0.4044, 0.7318, 0.3541], ["Al", 0.8882, 0.3271, 0.3826], ["O", 0.4479, 0.7062, 0.2597], ["Al", 0.2218, 0.151, 0.4793], ["Al", 0.7578, 0.3678, 0.2499], ["O", 0.6626, 0.4054, 0.3001], ["O", 0.9687, 0.4863, 0.4222], ["O", 0.9368, 0.9493, 0.6207], ["N", 0.1624, 0.9807, 0.2998], ["O", 0.4672, 0.7682, 0.5364], ["Al", 0.0866, 0.4196, 0.8369], ["O", 0.1561, 0.8293, 0.648], ["Al", 0.938, 0.8605, 0.494], ["O", 0.0148, 0.5434, 0.8466], ["Al", 0.8414, 0.7, 0.7401], ["N", 0.3134, 0.3267, 0.4487], ["N", 0.7292, 0.0366, 0.6581], ["Al", 0.9675, 0.1996, 0.4836], ["Al", 0.2859, 0.4662, 0.4802], ["N", 0.4112, 0.1795, 0.2421], ["Al", 0.0083, 0.8511, 0.6507], ["Al", 0.4156, 0.8554, 0.7243], ["Al", 0.7556, 0.1984, 0.6189], ["Al", 0.3002, 0.8075, 0.3359], ["N", 0.1552, 0.6232, 0.5879], ["O", 0.7179, 0.512, 0.8253], ["N", 0.1848, 0.8122, 0.3841], ["O", 0.482, 0.465, 0.8847], ["O", 0.0643, 0.8397, 0.534], ["Al", 0.5842, 0.3807, 0.8656], ["Al", 0.7823, 0.5901, 0.5014], ["N", 0.6842, 0.233, 0.3801], ["Al", 0.3496, 0.089, 0.3029], ["N", 0.0904, 0.3866, 0.5052], ["O", 0.6591, 0.5816, 0.7251], ["N", 0.9041, 0.7086, 0.4511], ["Al", 0.7974, 0.5927, 0.296], ["N", 0.9001, 0.55, 0.2536], ["Al", 0.9912, 0.0924, 0.4017], ["Al", 0.0663, 0.068, 0.3126], ["N", 0.228, 0.7701, 0.7418], ["O", 0.2554, 0.0196, 0.4566], ["Al", 0.8181, 0.1892, 0.8134], ["Al", 0.5012, 0.8912, 0.2516], ["Al", 0.8042, 0.3825, 0.7227], ["O", 0.6805, 0.9095, 0.2365], ["Al", 0.7823, 0.6734, 0.4008], ["O", 0.9704, 0.1343, 0.2764], ["N", 0.5208, 0.9447, 0.433], ["N", 0.4723, 0.2769, 0.813], ["N", 0.8445, 0.2481, 0.745], ["Al", 0.6172, 0.7234, 0.2444], ["N", 0.7025, 0.1759, 0.2661], ["N", 0.3502, 0.9474, 0.5705], ["N", 0.5595, 0.8151, 0.7233], ["O", 0.9985, 0.0572, 0.7922], ["Al", 0.6016, 0.337, 0.3593], ["Al", 0.072, 0.3024, 0.3093], ["Al", 0.5564, 0.1816, 0.7864], ["Al", 0.3201, 0.9198, 0.4292], ["N", 0.6198, 0.7325, 0.613], ["Al", 0.7964, 0.7819, 0.5948], ["N", 0.9925, 0.8634, 0.716], ["Al", 0.0566, 0.4241, 0.5725], ["N", 0.3886, 0.8136, 0.6491], ["O", 0.4122, 0.231, 0.3531], ["Al", 0.1339, 0.8649, 0.7579], ["Al", 0.5816, 0.4483, 0.7743], ["N", 0.6963, 0.6924, 0.2994], ["O", 0.4705, 0.9693, 0.203], ["O", 0.2181, 0.4263, 0.2715], ["Al", 0.9287, 0.1085, 0.642], ["Al", 0.3485, 0.7793, 0.5777], ["N", 0.7635, 0.7415, 0.528], ["Al", 0.3331, 0.9487, 0.6363], ["Al", 0.0139, 0.673, 0.5687], ["N", 0.9639, 0.2438, 0.855], ["O", 0.2307, 0.3032, 0.826], ["N", 0.5237, 0.0542, 0.734], ["Al", 0.9017, 0.5874, 0.8167], ["N", 0.8863, 0.1753, 0.4207], ["O", 0.7295, 0.3039, 0.6645], ["Al", 0.5564, 0.1965, 0.6885], ["Al", 0.0937, 0.585, 0.7459], ["O", 0.7625, 0.7718, 0.7825], ["Al", 0.5626, 0.6758, 0.55], ["Al", 0.6934, 0.1307, 0.4346], ["Al", 0.3153, 0.3177, 0.3785], ["Al", 0.4522, 0.1463, 0.5744], ["Al", 0.5647, 0.8478, 0.3837], ["N", 0.9147, 0.664, 0.3519], ["Al", 0.6999, 0.044, 0.729], ["Al", 0.5662, 0.5941, 0.3524], ["Al", 0.0658, 0.8926, 0.868], ["Al", 0.4181, 0.7834, 0.4761], ["N", 0.6324, 0.4187, 0.4971], ["N", 0.9013, 0.5145, 0.5313], ["Al", 0.1876, 0.6736, 0.6558], ["O", 0.2025, 0.6589, 0.2979], ["O", 0.087, 0.5097, 0.6866], ["N", 0.436, 0.9771, 0.3105], ["Al", 0.0286, 0.319, 0.7224], ["O", 0.2219, 0.0573, 0.7611], ["N", 0.9486, 0.94, 0.3614], ["N", 0.909, 0.5644, 0.7492], ["N", 0.9164, 0.9374, 0.8748], ["Al", 0.5558, 0.1471, 0.2148], ["O", 0.5966, 0.6071, 0.1995], ["O", 0.7363, 0.0076, 0.7936], ["Al", 0.1788, 0.664, 0.8759], ["Al", 0.7171, 0.3365, 0.5291], ["O", 0.7902, 0.2605, 0.4855], ["N", 0.6357, 0.2068, 0.5744], ["O", 0.1831, 0.0753, 0.8621], ["H", 0.325, 0.133, 0.2201], ["H", 0.6535, 0.5639, 0.1962], ["H", 0.2061, 0.4383, 0.2373], ["H", 0.4482, 0.2843, 0.24], ["H", 0.4733, 0.4813, 0.9189], ["H", 0.2371, 0.8783, 0.9194], ["H", 0.8625, 0.9166, 0.9067], ["H", 0.6752, 0.2673, 0.9031]]}, "structure_after_r2scan": {"lattice_angstrom": [[11.0, 0.0, 0.0], [-5.5, 9.526, 0.0], [0.0, 0.0, 27.338]], "sites_fractional": [["Mo", 0.1452, 0.6412, 0.0523], ["S", 0.8134, 0.3083, 0.9953], ["S", 0.8147, 0.3086, 0.1093], ["Mo", 0.3118, 0.9738, 0.0529], ["S", 0.9781, 0.641, 0.9953], ["S", 0.979, 0.6408, 0.1098], ["Mo", 0.1459, 0.1416, 0.0527], ["S", 0.8118, 0.8073, 0.996], ["S", 0.8127, 0.8089, 0.1102], ["Mo", 0.3123, 0.4754, 0.0523], ["S", 0.9799, 0.1412, 0.9951], ["S", 0.9794, 0.142, 0.1098], ["Mo", 0.4795, 0.809, 0.0525], ["S", 0.1456, 0.475, 0.9949], ["S", 0.1456, 0.4748, 0.1095], ["Mo", 0.4793, 0.3088, 0.0527], ["S", 0.145, 0.9746, 0.9958], ["S", 0.1455, 0.9746, 0.1101], ["Mo", 0.6452, 0.6422, 0.0533], ["S", 0.3124, 0.308, 0.9954], ["S", 0.3125, 0.3092, 0.1098], ["Mo", 0.8131, 0.9754, 0.0525], ["S", 0.4797, 0.6419, 0.9953], ["S", 0.4773, 0.6424, 0.1095], ["Mo", 0.6467, 0.1421, 0.0525], ["S", 0.3135, 0.8079, 0.9958], ["S", 0.3116, 0.8067, 0.1097], ["Mo", 0.8125, 0.4745, 0.0525], ["S", 0.4781, 0.1408, 0.996], ["S", 0.4788, 0.1414, 0.1094], ["Mo", 0.9788, 0.8076, 0.0528], ["S", 0.6456, 0.4774, 0.9964], ["S", 0.6467, 0.4753, 0.1094], ["Mo", 0.9796, 0.3079, 0.0521], ["S", 0.6467, 0.9757, 0.9952], ["S", 0.6469, 0.9754, 0.1095], ["Al", 0.022, 0.5506, 0.2947], ["O", 0.117, 0.4489, 0.7719], ["Al", 0.3657, 0.485, 0.842], ["Al", 0.4532, 0.3642, 0.5035], ["Al", 0.0656, 0.0585, 0.7346], ["O", 0.4834, 0.5426, 0.7901], ["Al", 0.0597, 0.8567, 0.347], ["O", 0.6316, 0.5012, 0.3858], ["N", 0.0542, 0.1827, 0.6948], ["N", 0.3414, 0.1815, 0.5324], ["Al", 0.8346, 0.9308, 0.8146], ["N", 0.2635, 0.5626, 0.8634], ["O", 0.4291, 0.5078, 0.5266], ["N", 0.0204, 0.0634, 0.4739], ["N", 0.9448, 0.257, 0.6005], ["O", 0.3881, 0.4893, 0.3436], ["N", 0.6964, 0.9784, 0.3334], ["N", 0.6615, 0.7526, 0.3933], ["N", 0.1347, 0.2241, 0.3562], ["Al", 0.3307, 0.5975, 0.3054], ["Al", 0.0127, 0.6643, 0.4084], ["O", 0.9071, 0.7047, 0.6128], ["Al", 0.596, 0.6921, 0.7531], ["O", 0.4231, 0.135, 0.6461], ["Al", 0.6267, 0.1026, 0.3272], ["Al", 0.7861, 0.0677, 0.2698], ["O", 0.3506, 0.6275, 0.4505], ["Al", 0.7701, 0.8601, 0.3398], ["Al", 0.2538, 0.9556, 0.5196], ["O", 0.6229, 0.3296, 0.7385], ["Al", 0.5902, 0.8446, 0.6547], ["O", 0.2823, 0.8249, 0.4849], ["N", 0.9855, 0.3939, 0.3274], ["Al", 0.0568, 0.1458, 0.8529], ["N", 0.1723, 0.8185, 0.8934], ["O", 0.6452, 0.3288, 0.9147], ["Al", 0.2886, 0.1816, 0.8138], ["O", 0.0161, 0.7851, 0.8123], ["Al", 0.9616, 0.4417, 0.4839], ["O", 0.6632, 0.3194, 0.1949], ["O", 0.6779, 0.2101, 0.8305], ["O", 0.4059, 0.7357, 0.3535], ["Al", 0.8902, 0.3314, 0.3827], ["O", 0.4505, 0.7085, 0.2591], ["Al", 0.2216, 0.1542, 0.4786], ["Al", 0.7568, 0.3698, 0.2494], ["O", 0.664, 0.4074, 0.3004], ["O", 0.9699, 0.4894, 0.4227], ["O", 0.9392, 0.951, 0.6212], ["N", 0.1624, 0.9822, 0.3001], ["O", 0.4708, 0.7728, 0.5368], ["Al", 0.0923, 0.4219, 0.8376], ["O", 0.1596, 0.8327, 0.6488], ["Al", 0.9405, 0.8638, 0.4942], ["O", 0.0192, 0.5462, 0.8467], ["Al", 0.8447, 0.7025, 0.7412], ["N", 0.316, 0.3309, 0.4488], ["N", 0.7327, 0.04, 0.6583], ["Al", 0.9656, 0.2029, 0.4845], ["Al", 0.2884, 0.4709, 0.4803], ["N", 0.4084, 0.18, 0.2415], ["Al", 0.0115, 0.8535, 0.6512], ["Al", 0.4181, 0.8576, 0.7251], ["Al", 0.7595, 0.2011, 0.6187], ["Al", 0.3014, 0.8111, 0.3356], ["N", 0.1584, 0.6261, 0.5876], ["O", 0.7217, 0.5131, 0.8255], ["N", 0.185, 0.8135, 0.3841], ["O", 0.4872, 0.4684, 0.8849], ["O", 0.069, 0.8456, 0.5337], ["Al", 0.5881, 0.3828, 0.866], ["Al", 0.7839, 0.5923, 0.5017], ["N", 0.686, 0.2368, 0.3802], ["Al", 0.3495, 0.0912, 0.3028], ["N", 0.0932, 0.3906, 0.5054], ["O", 0.6635, 0.5845, 0.7254], ["N", 0.9052, 0.7119, 0.4513], ["Al", 0.7985, 0.5952, 0.2964], ["N", 0.9001, 0.552, 0.2535], ["Al", 0.9921, 0.0958, 0.402], ["Al", 0.0673, 0.0706, 0.3128], ["N", 0.2317, 0.7733, 0.7434], ["O", 0.2556, 0.0241, 0.4551], ["Al", 0.8198, 0.1913, 0.8145], ["Al", 0.5033, 0.893, 0.2505], ["Al", 0.8082, 0.3852, 0.723], ["O", 0.6827, 0.9117, 0.236], ["Al", 0.7823, 0.6754, 0.4012], ["O", 0.9718, 0.1367, 0.2765], ["N", 0.5234, 0.9491, 0.4328], ["N", 0.4752, 0.2803, 0.8133], ["N", 0.8468, 0.2497, 0.746], ["Al", 0.62, 0.7259, 0.2439], ["N", 0.7033, 0.178, 0.2654], ["N", 0.3532, 0.9517, 0.5717], ["N", 0.5634, 0.819, 0.7234], ["O", 0.0008, 0.0602, 0.7924], ["Al", 0.6024, 0.3405, 0.3595], ["Al", 0.0735, 0.3048, 0.3092], ["Al", 0.558, 0.1836, 0.7864], ["Al", 0.3196, 0.9227, 0.4293], ["N", 0.6221, 0.7347, 0.6131], ["Al", 0.7988, 0.784, 0.5952], ["N", 0.9951, 0.8659, 0.7165], ["Al", 0.0631, 0.4255, 0.573], ["N", 0.3903, 0.8149, 0.6495], ["O", 0.4128, 0.2343, 0.3529], ["Al", 0.1366, 0.8675, 0.7587], ["Al", 0.5844, 0.4507, 0.7744], ["N", 0.6983, 0.6959, 0.2995], ["O", 0.4708, 0.9709, 0.2025], ["O", 0.2184, 0.4291, 0.2713], ["Al", 0.9314, 0.1102, 0.6423], ["Al", 0.3506, 0.7836, 0.5778], ["N", 0.7652, 0.7444, 0.5282], ["Al", 0.3371, 0.9517, 0.6376], ["Al", 0.0182, 0.6779, 0.5684], ["N", 0.9667, 0.2464, 0.8556], ["O", 0.2338, 0.307, 0.8265], ["N", 0.5259, 0.0562, 0.7339], ["Al", 0.9058, 0.5898, 0.8171], ["N", 0.8877, 0.179, 0.4205], ["O", 0.7344, 0.3067, 0.6648], ["Al", 0.5611, 0.1995, 0.6888], ["Al", 0.0981, 0.5877, 0.7466], ["O", 0.7653, 0.7756, 0.7823], ["Al", 0.5651, 0.6784, 0.5503], ["Al", 0.6952, 0.1343, 0.4346], ["Al", 0.3166, 0.3215, 0.3784], ["Al", 0.4553, 0.1492, 0.5755], ["Al", 0.5659, 0.8518, 0.3832], ["N", 0.9136, 0.6673, 0.3527], ["Al", 0.7029, 0.0458, 0.7296], ["Al", 0.5673, 0.5983, 0.352], ["Al", 0.0687, 0.8955, 0.8683], ["Al", 0.4215, 0.7896, 0.4766], ["N", 0.6337, 0.42, 0.4971], ["N", 0.9024, 0.5202, 0.5309], ["Al", 0.1903, 0.676, 0.6556], ["O", 0.2043, 0.6634, 0.2971], ["O", 0.0907, 0.5142, 0.6868], ["N", 0.4374, 0.9808, 0.3105], ["Al", 0.0309, 0.3185, 0.7242], ["O", 0.2244, 0.0599, 0.7617], ["N", 0.95, 0.9439, 0.3616], ["N", 0.913, 0.5674, 0.7494], ["N", 0.9188, 0.9391, 0.8749], ["Al", 0.554, 0.1486, 0.2138], ["O", 0.5981, 0.6074, 0.1998], ["O", 0.7381, 0.0097, 0.7944], ["Al", 0.1846, 0.6681, 0.8753], ["Al", 0.72, 0.3396, 0.5293], ["O", 0.7953, 0.2634, 0.4864], ["N", 0.6389, 0.2092, 0.5744], ["O", 0.1853, 0.0784, 0.8624], ["H", 0.322, 0.131, 0.2196], ["H", 0.6516, 0.561, 0.1951], ["H", 0.2138, 0.4355, 0.2363], ["H", 0.4453, 0.2848, 0.2386], ["H", 0.4889, 0.4966, 0.9185], ["H", 0.2461, 0.885, 0.9174], ["H", 0.864, 0.918, 0.9066], ["H", 0.6784, 0.2678, 0.9027]]}, "definitions": "The barrier for holes is the channel's valence edge less the insulator's, and that for electrons is the insulator's conduction edge less the channel's. By our own rule, the glass's valence edge passes over one filled level for every 20 anions, which in oxides usually puts it 0.2 to 0.7 eV under the highest, and with nitrogen can put it further. Its conduction edge passes over up to as many empty levels that are spread over fewer than ten atoms.", "run_times": ["r²SCAN and HSE06 on the channel in our DFT code, 2 runs (3 to 12 atoms): 8 to 30 s each on 16 vCPUs (AMD EPYC, Intel Xeon).", "melt, quench and vibrations of the glass with PET-MAD, 6 runs (132 atoms): 2,852 to 2,933 s each on 4 vCPUs (AMD EPYC).", "r²SCAN relaxation of the glass in our DFT code, 6 runs (132 atoms): 133 to 817 s each on 16 vCPUs (AMD EPYC, Intel Xeon).", "levels of the glass in our DFT code, once with HSE06 and twice with dielectric-dependent PBE0, 6 runs (132 atoms): 118 to 254 s each on 16 vCPUs (AMD EPYC, Intel Xeon).", "melt and quench of the film with PET-MAD, 16 runs (163 atoms): 1,127 to 2,850 s each on 4 vCPUs (AMD EPYC, Intel Xeon).", "relaxation of the sheet on the film with PET-MAD and D3, 16 runs (199 atoms): 356 to 459 s each on 4 vCPUs (Intel Xeon).", "r²SCAN+rVV10 relaxation of the stack in our DFT code, 16 runs (199 atoms): 49 to 370 s each on 16 vCPUs (AMD EPYC, Intel Xeon)."]}